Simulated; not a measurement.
{"subject": "GaN with Zr on 1.39% of the Ga sites (6.1×10²⁰ cm⁻³)", "series": ["Dopants on 1.39% of the Ga sites of GaN (6.1×10²⁰ cm⁻³)", "Zr on Ga in GaN"], "host": {"name": "GaN", "space_group": "P6_3mc", "conventional_vectors_ang": {"a": [1.592, 2.757, 0.0], "b": [1.592, -2.757, 0.0], "c": [0.0, 0.0, -5.184]}, "about": "Its lattice was relaxed beforehand in our DFT code, with r²SCAN.", "conduction_edge_at": "Γ", "valence_edge_at": "Γ"}, "cell": {"about": "One neutral dopant in a periodic cell with the undoped lattice, so the dopants form an ordered array, all of them substitutional, with no pairs, clusters or compensating defects. It doesn't show whether so much can be dissolved, or how much of it would be active in a real sample. In particular, one neutral dopant can't form a negative DX centre by taking another's electron.", "formula": "Ga71N72Zr", "nearest_dopants_apart_ang": 11.0, "vectors_ang": [[0.0, 11.029, 0.0], [-9.552, 5.515, 0.0], [0.0, 0.0, 15.553]]}, "structure": {"method": "r²SCAN in VASP 6.6.1 (our patched build), on a k-mesh of 3×3×3, through Γ, with our own optimiser. PBEsol first relaxed 6 starts with no symmetry in a cell of 72 atoms: the dopant on its site, with its neighbours moved out or in, with a bond broken in either of two ways, and shaken. r²SCAN then relaxed the lowest few there, each with the symmetry that it nearly had, and the best once more with no symmetry and a bond stretched. The lowest, and up to three others that might be lower at this concentration, were then relaxed in this cell. A form with less symmetry is taken only if it's lower by about 0.03 eV. In r²SCAN, a dopant whose valence differs from the replaced atom's began with a moment, and unless one is given lost it, or was lower without it. A hybrid's own relaxation, which wasn't run, might trap a carrier that this leaves free.", "site": "Ga site, beside 4 N", "point_group": "3m", "keeps_the_site's_symmetry": true, "dopant's_move_ang": 0.05, "bonds_ang": ["N 2.049", "N 2.049", "N 2.049", "N 2.061"], "the_replaced_atom's_bonds_ang": ["N 1.946", "N 1.946", "N 1.946", "N 1.954"], "atoms_near_the_dopant_ang": ["Zr 0.000 0.000 0.000", "N 0.000 1.953 -0.623", "N -1.691 -0.976 -0.623", "N 1.691 -0.976 -0.623", "N 0.000 0.000 2.061", "N 0.000 0.000 -3.125", "Ga 0.000 1.884 -2.593", "Ga -1.631 -0.942 -2.593", "Ga 1.631 -0.942 -2.593", "Ga -1.623 2.810 0.057", "Ga 3.245 0.001 0.057", "Ga 1.623 2.809 0.057", "Ga -1.621 -2.811 0.057", "Ga -3.245 0.001 0.057", "Ga 1.621 -2.811 0.057", "Ga 0.000 1.872 2.681", "Ga -1.621 -0.936 2.681", "Ga 1.621 -0.936 2.681", "N 3.176 1.834 -0.590", "N 0.000 -3.668 -0.590", "N -3.176 1.834 -0.590", "N -1.592 2.760 2.005", "N 3.186 -0.001 2.005", "N 1.592 2.760 2.005", "N -1.594 -2.759 2.005", "N -3.186 -0.001 2.005", "N 1.594 -2.759 2.005"]}, "lattice_strain": {"method": "r²SCAN in VASP 6.6.1 (our patched build): the doped cell's stress, less the undoped cell's and corrected for the plane waves' cutoff and the forces left on its atoms, over the host's stiffness. This is the strain that would free the cell, to first order, averaged over the dopant's orientations. It includes the free carriers' own effect. The bands below are at the undoped lattice, and the gap's further change is the undoped host's under this strain, in r²SCAN.", "known_error": "Against measured lattices, for 17 dopants in Si, Ge, diamond, GaAs, GaSb and two oxides, the median error in the strain over the dopants' density was 0.25 Å³, or 9%, with every sign right, which passed our check. In those oxides, Nb's in SrTiO₃ was 1% too large, and Sn's in In₂O₃ 37% too small. It has no layered host.", "mean_linear_strain_percent": 0.26, "by_axis_percent": {"across c": 0.267, "along c": 0.246}, "linear_strain_over_the_dopants'_density_ang3": 4.26, "gap's_further_change_eV": -0.053}, "bands": {"method": "Each method is a self-consistent run in VASP 6.6.1 (our patched build) on the structure above, with a Gaussian smearing of 0.08 eV and no spin–orbit coupling. Our own script unfolds its orbitals by projecting them on the host's Bloch states. A doped cell's band edge is where most of the weight of the host's edge state has gone, so the dopant's own states may lie in the gap beyond it. Where the dopant splits degenerate states, an edge or valley is the mean of those that fold onto one k-point of the cell. Changes are from the same cell with no dopant, and an edge's own shift is against the mean potential at the cores of the host's atoms beyond the dopant's neighbours. A share on an atom is that of the weight within all the atoms' spheres. Carriers count as free where over half of their orbital (or 35%, if that gives a whole number of them) lies on the host's few states nearest the edge, or nearly all on its nearest dozen, and the edge itself holds some. Two filled orbitals that share one such state evenly count as one. The plane waves reach 430 eV, with the PAW files Ga_d_GW, N_GW and Zr_sv. The undoped host's Fermi surface for that many carriers comes from fine k-meshes of its primitive cell, in the same method, at 0 K, and gives the rigid bands' values. The unfolded band's shift and slope at one pair of k-points then give the values with the dopant, and those with the same carriers in a uniform background in its place. Those points lie away from the array's Bragg planes, on HSE06's surface for the nearest of 0.5, 1, 2 or 3 carriers in the cell. An ordered array also slows an orbital just by mixing in the host's states that it folds nearby, as a random alloy wouldn't. So the slope is divided by that which the same mixture of up to 14 of the nearest would have in the rigid bands. The Fermi level and the edges keep the array's repulsion between those states, except among nearly level ones, whose mean is taken. The optical mass is ne²/ε₀ωp², with ωp unscreened, so a measured plasma edge lies lower by about √ε∞. It has no enhancement by phonons. None of these functionals has the carriers' dynamical screening, which narrows a real doped crystal's gap, and only the hybrid has part of their exchange. The absorption edge is the lowest vertical transition that the carriers don't block, whether or not it's allowed, with no excitons or band tails. The band that holds no carriers is taken to shift as its edge does. The array folds host states near the conduction edge onto each other, and the dopant's self-consistent potential mixes them. The scattering potential is the root-mean-square matrix element between those that first become nearly level, about 0.65 eV from the edge and 0.40 Å⁻¹ apart, times the cell's volume. Where a second band is nearly level at the same wavevector, the mean includes the element with it too, which may be zero by symmetry. In the Born approximation the rate of scattering between them goes as its square. It isn't a mobility, and says nothing of scattering between other states. It's left out where the dopant mixes them strongly with further levels. Levels are from the doped cell's valence edge, and their ranges are over the k-points that were run. The dopant's own are the states with over a quarter of their weight on it, within the energies that were looked at.", "known_error": "The masses missed our check against measured plasma energies: for 10 pairs of host and dopant, HSE06's median error was 32%, and the meta-GGAs' 19 to 34%. In HSE06, Mo in In₂O₃ got no mass, and counts as a miss. P in Ge was within 1%, Sn in In₂O₃ about 10% too light, C in GaAs 45% too heavy, and Nb in SrTiO₃ 65% too light. Two labs' masses for Al in ZnO themselves differ by a factor of 1.8. The rise of the absorption edge, or of the Fermi level over the valence edge, missed our check: for 10 donors in oxides and GaN, HSE06's was always above the measured one, by a median of 0.24 eV, or 82%, and the meta-GGAs' by 0.23 to 0.29 eV. It had the right order in 39 of the 41 pairs of one lab's samples that differ by over 0.05 eV. The gap's narrowing by carriers missed our check: for Si in β-Ga₂O₃ and Zn in GaAs, HSE06 gave only about 12% of that inferred from measurements, and the meta-GGAs about 5%. In our tests on F in ZnO and Al in Si, a cutoff of 620 eV with finer grids moved the meta-GGAs' change of gap, Fermi level and mass by at most 1%. For Al in 54 atoms of Si, a finer k-mesh moved HSE06's by 3%, 1% and under 1%. The array's shape matters. For 147 dopants in two shapes of cell, scaled to one concentration, r²SCAN's change of gap differed by a median of 0.012 eV (28% of it), and for one in ten by over 0.04 eV, or more than its own size. Between two shapes of cell, for 120 donors and acceptors in r²SCAN, the dopant's effect on the Fermi level differed by a median of 0.006 eV (2% of its depth), and for one in ten by over 0.04 eV (9%). Its effect on the mass differed by under 4% of the mass for nine in ten.", "r²SCAN, a meta-GGA": {"k_mesh": "3×3×3, through Γ", "spin": "It was run without spin.", "outcome": "Each dopant gives 1 free electron to the host's conduction band, or 6.1×10²⁰ cm⁻³.", "undoped_gap_eV": 2.326, "gap_change_eV": 0.04, "conduction_edge": {"shift_eV": -0.006, "weight_kept_percent": 98, "on_the_dopant_percent": 0.3}, "valence_edge": {"shift_eV": -0.046, "weight_kept_percent": 97, "on_the_dopant_percent": 0.1, "split_between": [{"shift_eV": -0.374, "weight_percent": 8}, {"shift_eV": -0.018, "weight_percent": 89}]}, "free_electrons": {"with_the_dopant": {"fermi_level_above_the_conduction_edge_eV": 0.947, "fermi_level_above_the_valence_edge_eV": 3.314, "absorption_edge's_rise_eV": 1.106, "optical_mass_in_electron_masses": 0.376, "unscreened_plasma_energy_eV": 1.5}, "undoped_in_a_uniform_background": {"gap_change_eV": -0.012, "fermi_level_above_the_conduction_edge_eV": 0.97, "absorption_edge's_rise_eV": 1.076, "optical_mass_in_electron_masses": 0.369, "unscreened_plasma_energy_eV": 1.51}, "undoped_with_rigid_bands": {"fermi_level_above_the_conduction_edge_eV": 0.968, "absorption_edge's_rise_eV": 1.086, "optical_mass_in_electron_masses": 0.37, "optical_mass_by_axis": {"across c": 0.385, "along c": 0.343}, "unscreened_plasma_energy_eV": 1.51, "states_at_the_fermi_level_per_eV_cm3": 1.3e+21}, "rigid_bands'_change_with_spin_orbit_coupling": {"fermi_level's_depth_eV": 0.0, "optical_mass_percent": 0}}, "band_at_the_fermi_surface": {"slope_over_the_undoped_band's": 0.98, "with_only_the_seven_nearest_put_down_to_the_array": 0.98, "with_the_array's_own_slowing": 0.98, "weight_kept_percent": 98, "on_the_dopant_percent": 0.9, "mostly_in_its_shell": "d", "on_the_replaced_atom_when_undoped_percent": 0.5}, "scattering_potential_for_electrons_eV_ang3": 41.0, "dopant's_own_levels": [{"shell": "d", "lies": "in the conduction band", "mean_eV": 4.17, "range_eV": [3.9, 4.77], "filled_percent": 0, "on_the_dopant_percent": 52}], "energies_looked_at_eV": [-1.2, 5.9]}, "TASK, a meta-GGA made for band gaps": {"k_mesh": "3×3×3, through Γ", "spin": "It was run without spin.", "outcome": "Each dopant gives 1 free electron to the host's conduction band, or 6.1×10²⁰ cm⁻³.", "undoped_gap_eV": 2.982, "gap_change_eV": 0.032, "conduction_edge": {"shift_eV": -0.015, "weight_kept_percent": 99, "on_the_dopant_percent": 0.3}, "valence_edge": {"shift_eV": -0.047, "weight_kept_percent": 97, "on_the_dopant_percent": 0.1, "split_between": [{"shift_eV": -0.386, "weight_percent": 8}, {"shift_eV": -0.017, "weight_percent": 89}]}, "free_electrons": {"with_the_dopant": {"fermi_level_above_the_conduction_edge_eV": 0.925, "fermi_level_above_the_valence_edge_eV": 3.939, "absorption_edge's_rise_eV": 1.077, "optical_mass_in_electron_masses": 0.37, "unscreened_plasma_energy_eV": 1.51}, "undoped_in_a_uniform_background": {"gap_change_eV": -0.024, "fermi_level_above_the_conduction_edge_eV": 0.947, "absorption_edge's_rise_eV": 1.043, "optical_mass_in_electron_masses": 0.361, "unscreened_plasma_energy_eV": 1.53}, "undoped_with_rigid_bands": {"fermi_level_above_the_conduction_edge_eV": 0.943, "absorption_edge's_rise_eV": 1.064, "optical_mass_in_electron_masses": 0.362, "optical_mass_by_axis": {"across c": 0.379, "along c": 0.333}, "unscreened_plasma_energy_eV": 1.52, "states_at_the_fermi_level_per_eV_cm3": 1.3e+21}}, "band_at_the_fermi_surface": {"slope_over_the_undoped_band's": 0.98, "with_only_the_seven_nearest_put_down_to_the_array": 0.98, "with_the_array's_own_slowing": 0.98, "weight_kept_percent": 97, "on_the_dopant_percent": 1.1, "mostly_in_its_shell": "d", "on_the_replaced_atom_when_undoped_percent": 0.5}, "scattering_potential_for_electrons_eV_ang3": 44.0, "dopant's_own_levels": [{"shell": "d", "lies": "in the conduction band", "mean_eV": 4.48, "range_eV": [4.44, 4.52], "filled_percent": 0, "on_the_dopant_percent": 63}, {"shell": "d", "lies": "in the conduction band", "mean_eV": 5.24, "range_eV": [5.0, 5.47], "filled_percent": 0, "on_the_dopant_percent": 35}], "energies_looked_at_eV": [-1.2, 6.5]}, "LAK, a meta-GGA made for gaps and bonding": {"k_mesh": "3×3×3, through Γ", "spin": "It was run without spin.", "outcome": "Each dopant gives 1 free electron to the host's conduction band, or 6.1×10²⁰ cm⁻³.", "undoped_gap_eV": 2.699, "gap_change_eV": 0.039, "conduction_edge": {"shift_eV": -0.005, "weight_kept_percent": 98, "on_the_dopant_percent": 0.3}, "valence_edge": {"shift_eV": -0.045, "weight_kept_percent": 97, "on_the_dopant_percent": 0.1, "split_between": [{"shift_eV": -0.372, "weight_percent": 8}, {"shift_eV": -0.015, "weight_percent": 89}]}, "free_electrons": {"with_the_dopant": {"fermi_level_above_the_conduction_edge_eV": 0.909, "fermi_level_above_the_valence_edge_eV": 3.647, "absorption_edge's_rise_eV": 1.065, "optical_mass_in_electron_masses": 0.381, "unscreened_plasma_energy_eV": 1.49}, "undoped_in_a_uniform_background": {"gap_change_eV": -0.01, "fermi_level_above_the_conduction_edge_eV": 0.931, "absorption_edge's_rise_eV": 1.037, "optical_mass_in_electron_masses": 0.372, "unscreened_plasma_energy_eV": 1.5}, "undoped_with_rigid_bands": {"fermi_level_above_the_conduction_edge_eV": 0.929, "absorption_edge's_rise_eV": 1.046, "optical_mass_in_electron_masses": 0.373, "optical_mass_by_axis": {"across c": 0.387, "along c": 0.346}, "unscreened_plasma_energy_eV": 1.5, "states_at_the_fermi_level_per_eV_cm3": 1.3e+21}}, "band_at_the_fermi_surface": {"slope_over_the_undoped_band's": 0.98, "with_only_the_seven_nearest_put_down_to_the_array": 0.98, "with_the_array's_own_slowing": 0.98, "weight_kept_percent": 97, "on_the_dopant_percent": 1.2, "mostly_in_its_shell": "d", "on_the_replaced_atom_when_undoped_percent": 0.5}, "scattering_potential_for_electrons_eV_ang3": 47.0, "dopant's_own_levels": [{"shell": "d", "lies": "in the conduction band", "mean_eV": 4.17, "range_eV": [4.13, 4.21], "filled_percent": 0, "on_the_dopant_percent": 62}, {"shell": "d", "lies": "in the conduction band", "mean_eV": 4.86, "range_eV": [4.64, 5.09], "filled_percent": 0, "on_the_dopant_percent": 35}], "energies_looked_at_eV": [-1.2, 6.2]}, "no_result": {"HSE06": "It wasn't run in this cell."}, "agreement": "The methods agree on the number of free carriers. At the undoped lattice the gap widens in r²SCAN, TASK and LAK. Against the rigid bands', the optical mass changes by no more than 8% in r²SCAN, TASK and LAK."}, "run_times": ["PBEsol relaxation of a doped cell in VASP, 6 runs (72 atoms): 172 to 338 s each on 16 vCPUs (AMD EPYC).", "r²SCAN relaxation of a doped cell in VASP, 4 runs (72 to 144 atoms): 1,125 to 5,129 s each on 32 vCPUs (AMD EPYC, Intel Xeon).", "r²SCAN bands of the doped cell in VASP (144 atoms): 1,968 s on 32 vCPUs (Intel Xeon).", "r²SCAN bands of the undoped cell in VASP (144 atoms): 2,691 s on 32 vCPUs (AMD EPYC).", "r²SCAN bands of the undoped cell with carriers in a uniform background in VASP (144 atoms): 1,596 s on 32 vCPUs (Intel Xeon).", "TASK bands of the doped cell in VASP (144 atoms): 2,207 s on 32 vCPUs (AMD EPYC).", "TASK bands of the undoped cell in VASP (144 atoms): 1,520 s on 32 vCPUs (AMD EPYC).", "TASK bands of the undoped cell with carriers in a uniform background in VASP (144 atoms): 2,901 s on 32 vCPUs (AMD EPYC).", "LAK bands of the doped cell in VASP (144 atoms): 2,265 s on 32 vCPUs (AMD EPYC).", "LAK bands of the undoped cell in VASP (144 atoms): 2,446 s on 32 vCPUs (AMD EPYC).", "LAK bands of the undoped cell with carriers in a uniform background in VASP (144 atoms): 2,243 s on 32 vCPUs (AMD EPYC).", "r²SCAN stress of the doped cell in VASP (144 atoms): 4,158 s on 32 vCPUs (AMD EPYC).", "r²SCAN stress of the undoped cell in VASP (144 atoms): 1,853 s on 32 vCPUs (AMD EPYC)."]}